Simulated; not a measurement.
{"formula": "CrO2F2", "space_group": "P2_1/c", "property": "Seebeck coefficient against doping and temperature", "of": {"carriers": "electrons"}, "method": {"name": "Boltzmann equation at a constant relaxation time, on HSE06's bands with spin–orbit coupling, as our own script fitted them to its levels and r²SCAN's", "program": "The DFT code and BoltzTraP2 26.3.1", "known_error": "In our only tests with gaps over 1 eV in r²SCAN, on three oxides and TiCoSb, whose gaps reach 2.2 eV, it fell short of all 14 measured coefficients, typically by a third. Our checks add no k-points between the lines that a note describes, so a value can occasionally be off by several times what they show, above all where many bands cross near an edge, as in a supercell."}, "notes": ["Each mass is that of one parabolic band with as many electrons and the same conductivity or Seebeck coefficient.", "The values without an axis are for grains of all orientations side by side. In so low a symmetry the axes are the conductivity's principal ones, which are found anew at each doping and temperature.", "While one sign of carrier conducts, the coefficient depends on how the relaxation time changes with energy, and not on its length. The second set of values has scattering in proportion to the density of states, which in doped crystals missed measurements by more, nearly always falling short, and sometimes had the wrong sign.", "Doping only moves the Fermi level in the static crystal's bands, which is crude at 10²¹ per cm³. Phonon drag and polarons are left out, and whether the crystal can be so doped or so heated isn't calculated.", "The remaining notes are on the crystal's structure and ground state.", "In a chromate or an alkali metal's vanadate, the gap in r²SCAN+rVV10 can be too wide, as four were by 15 to 23% in our tests."], "caution": "Some of these results are doubtful; see the notes after them.", "values": {"net_doping_per_cm3": [1e+18, 1e+19, 1e+20, 1e+21], "seebeck_coefficient_microvolt_per_K": {"300 K": [-786, -588, -390, -192], "600 K": [-842, -644, -445, -247], "900 K": [-877, -678, -480, -282]}, "seebeck_coefficient_with_scattering_by_density_of_states_microvolt_per_K": {"300 K": [-756, -557, -359, -164], "600 K": [-818, -619, -421, -222], "900 K": [-856, -658, -459, -261]}, "seebeck_coefficient_by_axis_microvolt_per_K": {"best conducting": {"300 K": [-785, -587, -388, -192], "600 K": [-841, -642, -444, -246], "900 K": [-874, -676, -477, -278]}, "second": {"300 K": [-792, -594, -395, -196], "600 K": [-844, -645, -446, -247], "900 K": [-877, -679, -481, -282]}, "third": {"300 K": [-779, -581, -383, -186], "600 K": [-842, -643, -445, -247], "900 K": [-882, -683, -485, -287]}}, "conductivity_over_relaxation_time_1e18_per_ohm_m_s": {"300 K": [0.0036, 0.036, 0.36, 3.4], "600 K": [0.0022, 0.022, 0.22, 2.1], "900 K": [0.0015, 0.015, 0.15, 1.4]}, "conductivity_over_relaxation_time_by_axis_1e18_per_ohm_m_s": {"best conducting": {"300 K": [0.0046, 0.046, 0.45, 4.2], "600 K": [0.0027, 0.027, 0.27, 2.6], "900 K": [0.0018, 0.018, 0.18, 1.8]}, "second": {"300 K": [0.0038, 0.038, 0.38, 3.6], "600 K": [0.0024, 0.024, 0.24, 2.2], "900 K": [0.0016, 0.016, 0.16, 1.5]}, "third": {"300 K": [0.0026, 0.026, 0.25, 2.3], "600 K": [0.0015, 0.015, 0.15, 1.4], "900 K": [0.001, 0.01, 0.1, 0.99]}}, "fermi_level_above_the_conduction_band_bottom_eV": {"300 K": [-0.18, -0.12, -0.06, 0.0], "600 K": [-0.42, -0.3, -0.18, -0.06], "900 K": [-0.68, -0.5, -0.32, -0.14]}, "conductivity_mass_in_electron_masses": {"300 K": [7.7, 7.7, 7.8, 8.4], "600 K": [13, 13, 13, 14], "900 K": [19, 19, 19, 20]}, "seebeck_mass_in_electron_masses": {"300 K": [9.7, 9.6, 9.6, 9.0], "600 K": [7.4, 7.4, 7.4, 7.1], "900 K": [6.5, 6.5, 6.5, 6.3]}, "highest_power_factor_over_relaxation_time_1e10_W_per_m_K2_s": {"300 K": 12, "600 K": 13, "900 K": 11}, "doping_at_that_power_factor_per_cm3": {"300 K": 1e+21, "600 K": 1e+21, "900 K": 1e+21}, "seebeck_coefficient_at_that_power_factor_microvolt_per_K": {"300 K": -192, "600 K": -247, "900 K": -282}, "gap_of_these_bands_eV": 4.21}, "structure": {"cell": {"a": 5.717, "b": 4.853, "c": 8.823, "beta": 93.06}, "sites": [["Cr", "4e", 0.1924, 0.0574, 0.3749], ["O", "4e", 0.305, 0.1755, 0.9409], ["O", "4e", 0.3969, 0.6126, 0.8134], ["F", "4e", 0.0457, 0.1759, 0.2056], ["F", "4e", 0.1527, 0.6398, 0.0474]], "relaxed_in": "r²SCAN+rVV10", "starting_structure": "a measured one from the Crystallography Open Database"}, "ground_state": {"method": "r²SCAN+rVV10", "program": "dft", "energy_above_hull_meV_per_atom": 115, "magnetic_order": "none"}, "notes_on_the_results": {"notes": ["The electrons are so heavy that they may hop rather than move in bands, which the calculation assumes.", "The bands are r²SCAN's, corrected by a fit to HSE06's own levels at 38 k-points. Near the edges the fit misses a point that is left out of it by about 5 meV, on average.", "The bands have a gap of 4.21 eV, against a gap of 2.87 eV in r²SCAN with spin–orbit coupling.", "Within 0.3 eV of their bottom, the conduction bands have minima at the zone-boundary point k = (0.5, 0, −0.5) (one valley), at the zone-boundary point k = (0.5, 0, −0.5) (one valley, 0.04 eV higher), at a point near k = (0.42, 0.31, 0.02) (2 valleys, 0.14 eV higher), at the zone-boundary point k = (0.5, 0.5, 0) (one valley, 0.16 eV higher) and further off at other points. Here k is in the reciprocal axes of the conventional cell. Valleys with a barrier of under 15 meV between them count as one. Where two bands cross, the interpolation can make the crossing look like a valley.", "The sums count the calculated bands' states within 1.2 eV of the band edges, with BoltzTraP2's limit on the Fermi function's argument (fd._FD_XMAX) set to 60. For the second set, our script finds the mean squared velocity at each energy in bins of 0.005 meV, on up to eight randomly shifted k-meshes.", "BoltzTraP2 interpolated the bands from 490 k-points that symmetry leaves distinct, and misses further points near the edges by about 2 meV. The crystal's lattice planes lie up to 8.8 Å apart, so each k-point near a band edge was put on a line of 16 across the zone, at right angles to those planes. As a check, the sums were repeated with lines of half as many, and with a Fourier series that is smoother from one line to the next, each time with other random shifts. That changes the given tables of Seebeck coefficients and conductivities by 2% or less, with a coefficient's size taken as at least 86 μV/K and at most 500.", "The highest power factor is sought among the dopings of 10¹⁷ to 10²¹ per cm³ that give the coefficient the carriers' own sign, and leave the Fermi level within 0.5 eV of the gap. At 300, 600 and 900 K it is still rising at one of those limits.", "The remaining notes are on the crystal's structure and ground state.", "Started from a learned potential's guess instead, DFT relaxes the crystal into another form, with space group P2_1/c and 13.88 Å³ per atom, which is 10 meV per atom lower, and which the energy above the hull doesn't count."]}, "run_times": {"this_property": ["r²SCAN single point (20 atoms, 36 k-points): 11 s on 4 vCPUs (AMD EPYC).", "r²SCAN single point (20 atoms, 168 k-points): 12 s on 16 vCPUs (AMD EPYC).", "r²SCAN single point with band energies, 2 runs (20 atoms, 36 k-points): 7 s (bands at 45 k-points) and 11 s (bands at 104 k-points) on 16 vCPUs (AMD EPYC).", "r²SCAN single point with band energies (20 atoms, 36 k-points, bands at 30 k-points): 13 s on 4 vCPUs (AMD EPYC).", "r²SCAN+SOC single point with band energies, 9 runs (20 atoms, 36 k-points): from 15 s (bands at 8 k-points) to 53 s (bands at 87 k-points) on 16 vCPUs, summing to 4.8 min.", "Gaussian-process model of a hybrid's correction to the bands, 3 runs: 1 to 2 s each on 4 vCPUs (AMD EPYC), summing to 4 s.", "HSE06+SOC single point with band energies, 3 runs (20 atoms, 18 k-points, light settings): from 2.1 min (bands at 9 k-points) to 3.0 min (bands at 12 k-points) on 16 vCPUs (AMD EPYC), summing to 7.2 min.", "BoltzTraP2, band interpolation and Boltzmann transport, 3 runs (20 atoms, 20 bands): from 20 s (250 irreducible k-points) to 37 s (490 irreducible k-points) on 4 vCPUs (AMD EPYC), summing to 93 s.", "BoltzTraP2, band interpolation and search for valleys (20 atoms, 20 bands, 62 irreducible k-points): 2 s on 4 vCPUs (AMD EPYC).", "Together these used 3.5 vCPU-hours."]}}